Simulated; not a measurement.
{"series": "Mo in place of an atom near conductors' faces", "what_changes": "the face and the site", "about": "These values are gathered from the members' own records, and the series may have further members that aren't given here. A pair of members is compared in the methods that have both. The methods disagree on it if two put it in opposite orders, each by more than any stated margin, and it's otherwise too close to tell if one is within that margin. Signs are counted likewise. A percentage is null where the mean size is within the margin. Agreement between methods doesn't show that they're right.", "quantities": [{"quantity": "the formation energy at the inner site, in eV", "methods_and_checks": ["Plane-wave PAW DFT in VASP 6.6.1, with its usual datasets at 450 eV. rev-vdW-DF2 made the structures, from the proposals of the learned potential PET-MAD. RPBE, BEEF-vdW and r²SCAN+rVV10 are single points on those, with all lengths scaled to each one's own lattice. The face is an ideal one, in a small cell with no other defect, and energies are electronic unless they say otherwise. The outer site is that element's outermost, and the inner one the deepest that was calculated on the same sublattice, each with its depth under the face's outermost atoms. B, C, N, O, P, S, the halogens, Ga, As, In and Sb are counted from their hydrides less H2, H from H2, Mn from its free atom, and the rest from their solids. Our check against measurements, mostly quoted ones, had only lone atoms in pure metals, with no halogen and only two on a lattice site. It added the interstitials' zero-point energies. For the deepest H's energy against the enthalpy of solution in the bulk, in 14 cases (H), rev-vdW-DF2 was off by a mean 0.11 eV (24% of their mean size), and by 21% in the changes between them, which met our mark. The first figure is 42% in RPBE, 52% in BEEF-vdW and 23% in r²SCAN+rVV10. For the face's state against the deepest, beside the enthalpy of segregation, in 15 cases (C, S, Si and H), rev-vdW-DF2 was off by a mean 0.29 eV (23% of their mean size), and by 56% in the changes between them, which missed our mark. The first figure is 25% in RPBE, 25% in BEEF-vdW and 30% in r²SCAN+rVV10. Those on a lattice site were off by 0.70 eV (50%) and 0.75 eV (79%), against measurements that we had marked beforehand as weak."], "members": [{"member": "Al at 0.0 and 4.1 Å in CoAl(110)", "rev-vdW-DF2": 1.68, "RPBE": 1.63, "BEEF-vdW": 1.79, "r²SCAN+rVV10": 2.03}, {"member": "Al at 0.0 and 4.2 Å in NiAl(110)", "rev-vdW-DF2": 2.31, "RPBE": 2.23, "BEEF-vdW": 2.33, "r²SCAN+rVV10": 2.53}, {"member": "Al at 0.0 and 4.2 Å in RuAl(110)"}, {"member": "Al at 0.0 and 4.3 Å in RhAl(110)", "rev-vdW-DF2": 3.45, "RPBE": 3.37, "BEEF-vdW": 3.47, "r²SCAN+rVV10": 3.73}, {"member": "Al at 0.0 and 4.4 Å in IrAl(110)", "rev-vdW-DF2": 3.41, "RPBE": 3.31, "BEEF-vdW": 3.43, "r²SCAN+rVV10": 3.78}, {"member": "Al at 0.0 and 4.7 Å in Al(111)", "r²SCAN+rVV10": -1.0}, {"member": "Al at 0.0 and 4.7 Å in θ-CuAl₂(001)", "note": "At 0.0 Å the guest lies 1.0 Å off the site, beside or over the vacancy, rather than in it. The state at 0.0 Å may be a magnet, as its test with spin gave no usable energy."}, {"member": "Al at 0.0 and 4.9 Å in Al₃Sc(111)", "rev-vdW-DF2": 1.07, "BEEF-vdW": 1.0}, {"member": "Al at 0.0 and 5.3 Å in Al₃Ta(110)", "rev-vdW-DF2": 1.61, "RPBE": 1.5, "BEEF-vdW": 1.58, "r²SCAN+rVV10": 1.8}, {"member": "Al at 0.0 and 5.4 Å in Al₃Ti(110)", "rev-vdW-DF2": 1.28, "RPBE": 1.2, "BEEF-vdW": 1.25, "r²SCAN+rVV10": 1.34}, {"member": "Al at 0.0 and 5.5 Å in γ-TiAl(110)"}, {"member": "Al at 0.0 and 5.7 Å in NiAl(100)", "note": "The clean slab may be a magnet, as its test with spin gave no usable energy.", "rev-vdW-DF2": 2.39, "RPBE": 2.3, "BEEF-vdW": 2.41, "r²SCAN+rVV10": 2.59}, {"member": "Al at 0.0 and 5.8 Å in RuAl(100)", "note": "The state at 0.0 Å is 0.03 eV lower with spin in rev-vdW-DF2, with a moment of 0.9 μB. Every method's energy includes that gain, and the structure wasn't relaxed with it."}, {"member": "Co at 0.0 and 3.8 Å in CoSi₂(110)", "note": "The state at 1.9 Å isn't the lowest that was found. A structure with the guest over 2.4 Å from the site lies 0.58 eV lower, in rev-vdW-DF2 on the structures' mesh, and such structures weren't sought for themselves. The state at 3.8 Å isn't the lowest that was found. A structure with the guest over 2.4 Å from the site lies 0.13 eV lower, in rev-vdW-DF2 on the structures' mesh, and such structures weren't sought for themselves.", "rev-vdW-DF2": 2.21, "RPBE": 2.0, "BEEF-vdW": 1.93, "r²SCAN+rVV10": 2.18}, {"member": "Co at 0.0 and 4.0 Å in Co(0001)", "rev-vdW-DF2": 0.6}, {"member": "Co at 0.1 and 4.3 Å in CoSi(100)", "note": "The clean slab may be a magnet, as its test with spin gave no usable energy.", "rev-vdW-DF2": 1.9, "RPBE": 1.75, "BEEF-vdW": 1.81, "r²SCAN+rVV10": 1.97}, {"member": "Co at 0.2 and 4.1 Å in CoAl(110)", "rev-vdW-DF2": 2.4, "RPBE": 2.2, "BEEF-vdW": 2.28, "r²SCAN+rVV10": 2.53}, {"member": "Co at 0.7 and 3.8 Å in CoSi₂(111)", "note": "The state at 3.8 Å has a whole plane of the film shifted sideways by 0.3 Å, so its energy may depend on the slab's size.", "rev-vdW-DF2": 2.3, "RPBE": 2.1, "BEEF-vdW": 2.11, "r²SCAN+rVV10": 2.28}, {"member": "Cu at 0.0 and 3.7 Å in Cu(110)", "note": "The state at 0.0 Å is 0.15 eV lower with spin in rev-vdW-DF2, with a moment of 2.9 μB. Every method's energy includes that gain, and the structure wasn't relaxed with it.", "rev-vdW-DF2": 1.73, "RPBE": 1.73, "BEEF-vdW": 1.76, "r²SCAN+rVV10": 1.89}, {"member": "Cu at 0.0 and 4.1 Å in Cu(111)", "note": "The state at 0.0 Å is 0.03 eV lower with spin in rev-vdW-DF2, with a moment of 2.2 μB. Every method's energy includes that gain, and the structure wasn't relaxed with it.", "rev-vdW-DF2": 1.85, "RPBE": 1.8, "BEEF-vdW": 1.85, "r²SCAN+rVV10": 2.01}, {"member": "Cu at 0.0 and 5.4 Å in Cu(100)", "note": "The state at 0.0 Å is 0.07 eV lower with spin in rev-vdW-DF2, with a moment of 2.4 μB. Every method's energy includes that gain, and the structure wasn't relaxed with it.", "rev-vdW-DF2": 1.7, "RPBE": 1.69, "BEEF-vdW": 1.74, "r²SCAN+rVV10": 1.86}, {"member": "Cu at 1.0 and 3.5 Å in θ-CuAl₂(001)", "rev-vdW-DF2": 1.43, "RPBE": 1.25, "BEEF-vdW": 1.21, "r²SCAN+rVV10": 1.62}, {"member": "Ir at 0.0 and 3.8 Å in Ir(100)"}, {"member": "Ir at 0.0 and 4.4 Å in Ir(111)", "rev-vdW-DF2": -1.28, "RPBE": -1.24, "r²SCAN+rVV10": -1.32}, {"member": "Ir at 0.0 and 4.6 Å in Ir(211)", "rev-vdW-DF2": -1.12, "RPBE": -1.07, "BEEF-vdW": -1.06, "r²SCAN+rVV10": -1.14}, {"member": "Ir at 0.3 and 4.4 Å in IrAl(110)", "note": "The state at 0.3 Å may be a magnet, as its test with spin gave no usable energy.", "rev-vdW-DF2": 2.16, "RPBE": 2.13, "BEEF-vdW": 2.1, "r²SCAN+rVV10": 2.39}, {"member": "Ir at 0.6 and 3.5 Å in IrSi(011)", "rev-vdW-DF2": 1.28, "RPBE": 1.32, "BEEF-vdW": 1.34, "r²SCAN+rVV10": 1.46}, {"member": "N at 0.0 and 4.3 Å in TiN(100)", "note": "At 0.0 Å the guest lies 1.1 Å off the site, beside or over the vacancy, rather than in it. At 4.3 Å the guest lies 0.9 Å off the site, beside or over the vacancy, rather than in it. The state at 2.1 Å isn't the lowest that was found. A structure with one of the film's atoms moved by over 1.5 Å lies 4.12 eV lower, in rev-vdW-DF2 on the structures' mesh, and such structures weren't sought for themselves.", "rev-vdW-DF2": 10.02, "RPBE": 9.02, "BEEF-vdW": 9.51, "r²SCAN+rVV10": 10.41}, {"member": "N at 0.0 and 4.8 Å in ε-TaN(10-11)", "note": "At 0.0 Å the guest lies 1.2 Å off the site, beside or over the vacancy, rather than in it. At 4.8 Å the guest lies 0.9 Å off the site, beside or over the vacancy, rather than in it. The state at 4.8 Å isn't the lowest that was found. A structure with one of the film's atoms moved by over 1.5 Å lies 1.74 eV lower, in rev-vdW-DF2 on the structures' mesh, and such structures weren't sought for themselves.", "rev-vdW-DF2": 8.99, "RPBE": 8.18, "BEEF-vdW": 8.65, "r²SCAN+rVV10": 9.41}, {"member": "Nb at 0.0 and 4.6 Å in Nb(110)"}, {"member": "Nb at 0.7 and 4.1 Å in NbSi₂(10-12)", "BEEF-vdW": 0.3}, {"member": "Ni at 0.0 and 4.4 Å in δ-Ni₂Si(100)", "note": "The clean slab may be a magnet, as its test with spin gave no usable energy.", "rev-vdW-DF2": 1.05, "r²SCAN+rVV10": 1.2}, {"member": "Ni at 0.1 and 5.0 Å in NiSi(010)", "rev-vdW-DF2": 1.7, "RPBE": 1.55, "BEEF-vdW": 1.57, "r²SCAN+rVV10": 1.81}, {"member": "Ni at 0.2 and 4.2 Å in NiAl(110)", "rev-vdW-DF2": 1.75, "RPBE": 1.63, "BEEF-vdW": 1.66, "r²SCAN+rVV10": 1.84}, {"member": "Ni at 0.3 and 4.0 Å in NiSi(111)", "note": "At 0.3 Å the guest lies 1.4 Å off the site, beside or over the vacancy, rather than in it.", "rev-vdW-DF2": 1.42, "RPBE": 1.29, "BEEF-vdW": 1.3, "r²SCAN+rVV10": 1.52}, {"member": "Ni at 0.7 and 3.8 Å in NiSi₂(111)", "rev-vdW-DF2": 1.9, "RPBE": 1.78, "BEEF-vdW": 1.78, "r²SCAN+rVV10": 2.28}, {"member": "Ni at 1.4 and 4.3 Å in NiAl(100)", "note": "The clean slab may be a magnet, as its test with spin gave no usable energy.", "rev-vdW-DF2": 1.91, "RPBE": 1.78, "BEEF-vdW": 1.83, "r²SCAN+rVV10": 2.06}, {"member": "Pd at 0.0 and 3.9 Å in Pd(100)", "rev-vdW-DF2": -1.31, "RPBE": -1.16, "BEEF-vdW": -1.07, "r²SCAN+rVV10": -1.29}, {"member": "Pd at 0.0 and 4.5 Å in Pd(111)", "rev-vdW-DF2": -1.27, "RPBE": -1.12, "BEEF-vdW": -1.01, "r²SCAN+rVV10": -1.23}, {"member": "Pt at 0.0 and 4.6 Å in Pt(111)", "rev-vdW-DF2": -1.83, "RPBE": -1.76, "BEEF-vdW": -1.67, "r²SCAN+rVV10": -1.9}, {"member": "Pt at 1.0 and 4.0 Å in PtSi(011)"}, {"member": "Rh at 0.0 and 3.7 Å in Rh(100)", "r²SCAN+rVV10": -0.8}, {"member": "Rh at 0.0 and 4.3 Å in Rh(111)", "rev-vdW-DF2": -1.02, "r²SCAN+rVV10": -1.03}, {"member": "Rh at 0.0 and 4.5 Å in Rh(211)", "BEEF-vdW": -0.8}, {"member": "Rh at 0.0 and 5.2 Å in Rh(110)", "rev-vdW-DF2": -1.02, "r²SCAN+rVV10": -1.03}, {"member": "Rh at 0.2 and 4.3 Å in RhAl(110)", "rev-vdW-DF2": 2.68, "RPBE": 2.58, "BEEF-vdW": 2.55, "r²SCAN+rVV10": 2.86}, {"member": "Rh at 0.5 and 3.3 Å in MnP-type RhSi(011)", "rev-vdW-DF2": 1.92, "RPBE": 1.89, "BEEF-vdW": 1.85, "r²SCAN+rVV10": 2.1}, {"member": "Ru at 0.0 and 3.9 Å in Ru(10-15)"}, {"member": "Ru at 0.0 and 4.2 Å in Ru(0001)", "r²SCAN+rVV10": -0.2}, {"member": "Ru at 0.0 and 4.2 Å in RuAl(110)", "rev-vdW-DF2": 1.09, "RPBE": 1.05, "BEEF-vdW": 1.11, "r²SCAN+rVV10": 1.13}, {"member": "Ru at 0.0 and 4.4 Å in Ru(10-11)"}, {"member": "Ru at 0.0 and 4.6 Å in Ru(10-10)"}, {"member": "Ru at 0.2 and 4.2 Å in CsCl-type RuSi(110)", "RPBE": 1.11, "BEEF-vdW": 1.09, "r²SCAN+rVV10": 1.28}, {"member": "Ru at 1.3 and 4.3 Å in RuAl(100)", "rev-vdW-DF2": 1.07, "RPBE": 1.04, "BEEF-vdW": 1.11, "r²SCAN+rVV10": 1.12}, {"member": "Sc at 0.0 and 4.8 Å in ScSi(010)", "note": "The state at 2.6 Å may be a magnet, as its test with spin gave no usable energy. The state at 4.8 Å may be a magnet, as its test with spin gave no usable energy.", "rev-vdW-DF2": 1.51, "RPBE": 1.45, "BEEF-vdW": 1.36, "r²SCAN+rVV10": 1.67}, {"member": "Sc at 0.2 and 4.9 Å in Al₃Sc(111)", "note": "The state at 2.6 Å may be a magnet, as its test with spin gave no usable energy.", "rev-vdW-DF2": 1.48, "RPBE": 1.32, "BEEF-vdW": 1.3, "r²SCAN+rVV10": 1.44}, {"member": "Si at 0.0 and 3.2 Å in Mo₃Si(110)", "rev-vdW-DF2": 2.09, "RPBE": 2.07, "BEEF-vdW": 2.14, "r²SCAN+rVV10": 2.34}, {"member": "Si at 0.0 and 3.8 Å in CoSi₂(110)", "note": "At 0.0 Å the guest lies 2.3 Å off the site, beside or over the vacancy, rather than in it.", "RPBE": 0.7}, {"member": "Si at 0.0 and 4.1 Å in NbSi₂(10-12)", "note": "At 0.0 Å the guest lies 0.9 Å off the site, beside or over the vacancy, rather than in it.", "rev-vdW-DF2": 2.21, "RPBE": 2.15, "BEEF-vdW": 2.19, "r²SCAN+rVV10": 2.31}, {"member": "Si at 0.0 and 4.2 Å in CsCl-type RuSi(110)", "rev-vdW-DF2": 2.13, "RPBE": 2.15, "BEEF-vdW": 2.19, "r²SCAN+rVV10": 2.3}, {"member": "Si at 0.0 and 4.2 Å in MnP-type RhSi(011)", "note": "The state at 0.0 Å is 0.07 eV lower with spin in rev-vdW-DF2, with a moment of 1.2 μB. Every method's energy includes that gain, and the structure wasn't relaxed with it. The state at 1.4 Å has a whole plane of the film shifted sideways by 0.3 Å, so its energy may depend on the slab's size. The state at 4.2 Å has a whole plane of the film shifted sideways by 0.4 Å, so its energy may depend on the slab's size.", "rev-vdW-DF2": 3.3, "RPBE": 3.25, "BEEF-vdW": 3.4, "r²SCAN+rVV10": 3.55}, {"member": "Si at 0.0 and 4.2 Å in TaSi₂(10-12)", "note": "At 0.0 Å the guest lies 0.9 Å off the site, beside or over the vacancy, rather than in it.", "rev-vdW-DF2": 2.11, "RPBE": 2.04, "BEEF-vdW": 2.11, "r²SCAN+rVV10": 2.23}, {"member": "Si at 0.0 and 4.4 Å in C54-TiSi₂(111)", "rev-vdW-DF2": 1.64, "RPBE": 1.57, "BEEF-vdW": 1.63, "r²SCAN+rVV10": 1.67}, {"member": "Si at 0.0 and 4.4 Å in CoSi(100)", "note": "The clean slab may be a magnet, as its test with spin gave no usable energy.", "rev-vdW-DF2": 2.01, "RPBE": 2.0, "BEEF-vdW": 2.07, "r²SCAN+rVV10": 2.31}, {"member": "Si at 0.0 and 4.4 Å in tetragonal MoSi₂(112)", "note": "The state at 0.5 Å isn't the lowest that was found. A structure with one of the film's atoms moved by over 1.5 Å lies 0.14 eV lower, in rev-vdW-DF2 on the structures' mesh, and such structures weren't sought for themselves.", "rev-vdW-DF2": 2.23, "RPBE": 2.18, "BEEF-vdW": 2.24, "r²SCAN+rVV10": 2.46}, {"member": "Si at 0.0 and 4.4 Å in tetragonal WSi₂(112)", "rev-vdW-DF2": 2.05, "RPBE": 2.0, "BEEF-vdW": 2.07, "r²SCAN+rVV10": 2.26}, {"member": "Si at 0.0 and 4.5 Å in IrSi(011)", "note": "The state at 1.5 Å has a whole plane of the film shifted sideways by 0.3 Å, so its energy may depend on the slab's size. The state at 2.7 Å has a whole plane of the film shifted sideways by 0.3 Å, so its energy may depend on the slab's size. The state at 4.5 Å has a whole plane of the film shifted sideways by 0.4 Å, so its energy may depend on the slab's size.", "rev-vdW-DF2": 2.1, "RPBE": 2.07, "BEEF-vdW": 2.26, "r²SCAN+rVV10": 2.26}, {"member": "Si at 0.0 and 4.5 Å in hexagonal MoSi₂(10-11)", "rev-vdW-DF2": 2.26, "RPBE": 2.24, "BEEF-vdW": 2.3, "r²SCAN+rVV10": 2.44}, {"member": "Si at 0.0 and 4.5 Å in tetragonal MoSi₂(110)", "rev-vdW-DF2": 3.0, "RPBE": 2.99, "BEEF-vdW": 3.07, "r²SCAN+rVV10": 3.31}, {"member": "Si at 0.0 and 4.6 Å in C54-TiSi₂(131)", "rev-vdW-DF2": 1.69, "RPBE": 1.64, "BEEF-vdW": 1.69, "r²SCAN+rVV10": 1.76}, {"member": "Si at 0.0 and 4.6 Å in NiSi₂(111)", "note": "At 0.0 Å the guest lies 2.2 Å off the site, beside or over the vacancy, rather than in it. At 4.6 Å the guest lies 2.4 Å off the site, beside or over the vacancy, rather than in it."}, {"member": "Si at 0.0 and 4.9 Å in NiSi(111)", "note": "The state at 0.0 Å may be a magnet, as its test with spin gave no usable energy. The state at 0.0 Å has a whole plane of the film shifted sideways by 0.3 Å, so its energy may depend on the slab's size. The state at 0.0 Å isn't the lowest that was found. A structure with one of the film's atoms moved by over 1.5 Å lies 0.03 eV lower, in rev-vdW-DF2 on the structures' mesh, and such structures weren't sought for themselves. The state at 2.5 Å has a whole plane of the film shifted sideways by 0.3 Å, so its energy may depend on the slab's size.", "rev-vdW-DF2": 2.67, "RPBE": 2.53, "BEEF-vdW": 2.46, "r²SCAN+rVV10": 2.79}, {"member": "Si at 0.0 and 5.0 Å in NiSi(010)", "note": "The state at 1.6 Å has one of the film's atoms 1.5 Å off its site, so its energy includes that rearrangement. The state at 1.6 Å isn't the lowest that was found. A structure with one of the film's atoms moved by over 1.5 Å lies 0.07 eV lower, in rev-vdW-DF2 on the structures' mesh, and such structures weren't sought for themselves.", "rev-vdW-DF2": 2.93, "RPBE": 2.8, "BEEF-vdW": 2.79, "r²SCAN+rVV10": 3.08}, {"member": "Si at 0.0 and 5.0 Å in TiSi(210)", "rev-vdW-DF2": 2.78, "RPBE": 2.72, "BEEF-vdW": 2.82, "r²SCAN+rVV10": 3.0}, {"member": "Si at 0.0 and 5.1 Å in PtSi(011)", "note": "At 0.0 Å the guest lies 1.6 Å off the site, beside or over the vacancy, rather than in it. The state at 3.1 Å has one of the film's atoms 1.4 Å off its site, so its energy includes that rearrangement.", "rev-vdW-DF2": 3.15, "RPBE": 3.04, "BEEF-vdW": 3.06, "r²SCAN+rVV10": 3.33}, {"member": "Si at 0.0 and 5.1 Å in Ti₅Si₃(0001)", "rev-vdW-DF2": 2.88, "RPBE": 2.85, "BEEF-vdW": 2.93, "r²SCAN+rVV10": 3.14}, {"member": "Si at 0.0 and 5.4 Å in C49-TiSi₂(021)", "note": "The state at 0.0 Å isn't the lowest that was found. A structure with the guest over 2.4 Å from the site lies 0.47 eV lower, in rev-vdW-DF2 on the structures' mesh, and such structures weren't sought for themselves.", "rev-vdW-DF2": 1.52, "RPBE": 1.41, "BEEF-vdW": 1.46, "r²SCAN+rVV10": 1.49}, {"member": "Si at 0.0 and 5.6 Å in ZrSi₂(021)", "note": "At 5.6 Å the guest lies 0.8 Å off the site, beside or over the vacancy, rather than in it. The state at 0.4 Å has one of the film's atoms 1.4 Å off its site, so its energy includes that rearrangement.", "rev-vdW-DF2": 2.07, "RPBE": 1.94, "BEEF-vdW": 1.95, "r²SCAN+rVV10": 2.04}, {"member": "Si at 0.0 and 6.1 Å in CoSi₂(111)", "note": "At 0.0 Å the guest lies 2.1 Å off the site, beside or over the vacancy, rather than in it."}, {"member": "Si at 0.4 and 5.4 Å in ScSi(010)", "note": "The state at 0.4 Å may be a magnet, as its test with spin gave no usable energy. The state at 2.1 Å has one of the film's atoms 1.3 Å off its site, so its energy includes that rearrangement.", "rev-vdW-DF2": 3.22, "RPBE": 3.09, "BEEF-vdW": 3.17, "r²SCAN+rVV10": 3.47}, {"member": "Si at 0.6 and 3.5 Å in δ-Ni₂Si(100)", "note": "The clean slab may be a magnet, as its test with spin gave no usable energy. The state at 3.5 Å isn't the lowest that was found. A structure with one of the film's atoms moved by over 1.5 Å lies 0.25 eV lower, in rev-vdW-DF2 on the structures' mesh, and such structures weren't sought for themselves.", "rev-vdW-DF2": 2.66, "RPBE": 2.66, "BEEF-vdW": 2.75, "r²SCAN+rVV10": 2.93}, {"member": "Ta at 0.0 and 4.6 Å in Ta(110)", "r²SCAN+rVV10": -0.4}, {"member": "Ta at 0.6 and 3.7 Å in ε-TaN(10-11)", "rev-vdW-DF2": 2.0, "RPBE": 1.99, "BEEF-vdW": 2.01, "r²SCAN+rVV10": 2.14}, {"member": "Ta at 0.8 and 4.2 Å in TaSi₂(10-12)", "r²SCAN+rVV10": 0.2}, {"member": "Ta at 1.3 and 4.0 Å in Al₃Ta(110)", "rev-vdW-DF2": 0.0, "RPBE": -0.01, "BEEF-vdW": -0.05, "r²SCAN+rVV10": 0.0}, {"member": "Ti at 0.0 and 4.5 Å in Ti(0001)", "note": "The clean slab is 0.02 eV lower with spin in rev-vdW-DF2, with a moment of 5.1 μB. Every method's energy includes that gain, and the structure wasn't relaxed with it."}, {"member": "Ti at 0.0 and 4.6 Å in C54-TiSi₂(131)"}, {"member": "Ti at 0.2 and 4.2 Å in TiN(100)", "note": "The state at 0.2 Å may be a magnet, as its test with spin gave no usable energy.", "rev-vdW-DF2": 3.16, "RPBE": 3.07, "BEEF-vdW": 3.12, "r²SCAN+rVV10": 3.39}, {"member": "Ti at 0.2 and 5.1 Å in Ti₅Si₃(0001)"}, {"member": "Ti at 0.4 and 5.1 Å in TiSi(210)"}, {"member": "Ti at 1.0 and 4.5 Å in C49-TiSi₂(021)", "rev-vdW-DF2": 1.04, "r²SCAN+rVV10": 1.07}, {"member": "Ti at 1.0 and 4.7 Å in C54-TiSi₂(111)", "RPBE": 0.3, "BEEF-vdW": 0.3}, {"member": "Ti at 1.3 and 4.0 Å in Al₃Ti(110)", "BEEF-vdW": 0.08}, {"member": "Ti at 1.3 and 4.2 Å in γ-TiAl(110)", "r²SCAN+rVV10": 0.3}, {"member": "W at 0.0 and 4.4 Å in W(110)", "rev-vdW-DF2": -0.03, "RPBE": -0.03, "BEEF-vdW": -0.03, "r²SCAN+rVV10": -0.03}, {"member": "W at 0.0 and 4.6 Å in W(100)", "rev-vdW-DF2": -0.05, "RPBE": -0.05, "BEEF-vdW": -0.05, "r²SCAN+rVV10": -0.04}, {"member": "W at 1.2 and 5.1 Å in tetragonal WSi₂(112)"}, {"member": "Zr at 1.1 and 4.6 Å in ZrSi₂(021)", "rev-vdW-DF2": 1.87, "RPBE": 1.76, "BEEF-vdW": 1.75, "r²SCAN+rVV10": 2.0}]}, {"quantity": "the energy at the outer site over that at the inner, in eV", "methods_and_checks": ["Plane-wave PAW DFT in VASP 6.6.1, with its usual datasets at 450 eV. rev-vdW-DF2 made the structures, from the proposals of the learned potential PET-MAD. RPBE, BEEF-vdW and r²SCAN+rVV10 are single points on those, with all lengths scaled to each one's own lattice. The face is an ideal one, in a small cell with no other defect, and energies are electronic unless they say otherwise. The outer site is that element's outermost, and the inner one the deepest that was calculated on the same sublattice, each with its depth under the face's outermost atoms. B, C, N, O, P, S, the halogens, Ga, As, In and Sb are counted from their hydrides less H2, H from H2, Mn from its free atom, and the rest from their solids. Our check against measurements, mostly quoted ones, had only lone atoms in pure metals, with no halogen and only two on a lattice site. It added the interstitials' zero-point energies. For the deepest H's energy against the enthalpy of solution in the bulk, in 14 cases (H), rev-vdW-DF2 was off by a mean 0.11 eV (24% of their mean size), and by 21% in the changes between them, which met our mark. The first figure is 42% in RPBE, 52% in BEEF-vdW and 23% in r²SCAN+rVV10. For the face's state against the deepest, beside the enthalpy of segregation, in 15 cases (C, S, Si and H), rev-vdW-DF2 was off by a mean 0.29 eV (23% of their mean size), and by 56% in the changes between them, which missed our mark. The first figure is 25% in RPBE, 25% in BEEF-vdW and 30% in r²SCAN+rVV10. Those on a lattice site were off by 0.70 eV (50%) and 0.75 eV (79%), against measurements that we had marked beforehand as weak."], "members": [{"member": "Al at 0.0 and 4.1 Å in CoAl(110)"}, {"member": "Al at 0.0 and 4.2 Å in NiAl(110)", "rev-vdW-DF2": 0.14, "RPBE": 0.06, "BEEF-vdW": 0.05, "r²SCAN+rVV10": -0.01}, {"member": "Al at 0.0 and 4.2 Å in RuAl(110)", "RPBE": 0.46}, {"member": "Al at 0.0 and 4.3 Å in RhAl(110)"}, {"member": "Al at 0.0 and 4.4 Å in IrAl(110)", "rev-vdW-DF2": -1.01, "RPBE": -1.07, "BEEF-vdW": -1.06, "r²SCAN+rVV10": -1.32}, {"member": "Al at 0.0 and 4.7 Å in Al(111)", "rev-vdW-DF2": 0.81, "r²SCAN+rVV10": 0.76}, {"member": "Al at 0.0 and 4.7 Å in θ-CuAl₂(001)", "note": "At 0.0 Å the guest lies 1.0 Å off the site, beside or over the vacancy, rather than in it. The state at 0.0 Å may be a magnet, as its test with spin gave no usable energy."}, {"member": "Al at 0.0 and 4.9 Å in Al₃Sc(111)"}, {"member": "Al at 0.0 and 5.3 Å in Al₃Ta(110)", "rev-vdW-DF2": 0.54, "RPBE": 0.44, "BEEF-vdW": 0.43}, {"member": "Al at 0.0 and 5.4 Å in Al₃Ti(110)", "RPBE": 0.6}, {"member": "Al at 0.0 and 5.5 Å in γ-TiAl(110)", "RPBE": 0.68, "BEEF-vdW": 0.7}, {"member": "Al at 0.0 and 5.7 Å in NiAl(100)", "note": "The clean slab may be a magnet, as its test with spin gave no usable energy.", "RPBE": -0.4, "r²SCAN+rVV10": -0.41}, {"member": "Al at 0.0 and 5.8 Å in RuAl(100)", "note": "The state at 0.0 Å is 0.03 eV lower with spin in rev-vdW-DF2, with a moment of 0.9 μB. Every method's energy includes that gain, and the structure wasn't relaxed with it.", "rev-vdW-DF2": 1.56, "RPBE": 1.46, "BEEF-vdW": 1.47, "r²SCAN+rVV10": 1.82}, {"member": "Co at 0.0 and 3.8 Å in CoSi₂(110)", "note": "The state at 1.9 Å isn't the lowest that was found. A structure with the guest over 2.4 Å from the site lies 0.58 eV lower, in rev-vdW-DF2 on the structures' mesh, and such structures weren't sought for themselves. The state at 3.8 Å isn't the lowest that was found. A structure with the guest over 2.4 Å from the site lies 0.13 eV lower, in rev-vdW-DF2 on the structures' mesh, and such structures weren't sought for themselves.", "BEEF-vdW": -0.72, "r²SCAN+rVV10": -1.0}, {"member": "Co at 0.0 and 4.0 Å in Co(0001)"}, {"member": "Co at 0.1 and 4.3 Å in CoSi(100)", "note": "The clean slab may be a magnet, as its test with spin gave no usable energy.", "r²SCAN+rVV10": -0.92}, {"member": "Co at 0.2 and 4.1 Å in CoAl(110)", "RPBE": -0.7, "r²SCAN+rVV10": -1.08}, {"member": "Co at 0.7 and 3.8 Å in CoSi₂(111)", "note": "The state at 3.8 Å has a whole plane of the film shifted sideways by 0.3 Å, so its energy may depend on the slab's size.", "BEEF-vdW": -0.68, "r²SCAN+rVV10": -0.76}, {"member": "Cu at 0.0 and 3.7 Å in Cu(110)", "note": "The state at 0.0 Å is 0.15 eV lower with spin in rev-vdW-DF2, with a moment of 2.9 μB. Every method's energy includes that gain, and the structure wasn't relaxed with it.", "rev-vdW-DF2": 1.0, "BEEF-vdW": 1.06}, {"member": "Cu at 0.0 and 4.1 Å in Cu(111)", "note": "The state at 0.0 Å is 0.03 eV lower with spin in rev-vdW-DF2, with a moment of 2.2 μB. Every method's energy includes that gain, and the structure wasn't relaxed with it.", "rev-vdW-DF2": 0.44}, {"member": "Cu at 0.0 and 5.4 Å in Cu(100)", "note": "The state at 0.0 Å is 0.07 eV lower with spin in rev-vdW-DF2, with a moment of 2.4 μB. Every method's energy includes that gain, and the structure wasn't relaxed with it.", "RPBE": 0.92}, {"member": "Cu at 1.0 and 3.5 Å in θ-CuAl₂(001)", "BEEF-vdW": -0.54}, {"member": "Ir at 0.0 and 3.8 Å in Ir(100)", "BEEF-vdW": 0.51}, {"member": "Ir at 0.0 and 4.4 Å in Ir(111)", "RPBE": 0.46, "r²SCAN+rVV10": 0.43}, {"member": "Ir at 0.0 and 4.6 Å in Ir(211)", "rev-vdW-DF2": 0.54}, {"member": "Ir at 0.3 and 4.4 Å in IrAl(110)", "note": "The state at 0.3 Å may be a magnet, as its test with spin gave no usable energy.", "rev-vdW-DF2": -0.2, "BEEF-vdW": -0.05}, {"member": "Ir at 0.6 and 3.5 Å in IrSi(011)", "RPBE": 0.33}, {"member": "N at 0.0 and 4.3 Å in TiN(100)", "note": "At 0.0 Å the guest lies 1.1 Å off the site, beside or over the vacancy, rather than in it. At 4.3 Å the guest lies 0.9 Å off the site, beside or over the vacancy, rather than in it. The state at 2.1 Å isn't the lowest that was found. A structure with one of the film's atoms moved by over 1.5 Å lies 4.12 eV lower, in rev-vdW-DF2 on the structures' mesh, and such structures weren't sought for themselves.", "rev-vdW-DF2": -4.9, "RPBE": -4.59, "BEEF-vdW": -4.75, "r²SCAN+rVV10": -5.16}, {"member": "N at 0.0 and 4.8 Å in ε-TaN(10-11)", "note": "At 0.0 Å the guest lies 1.2 Å off the site, beside or over the vacancy, rather than in it. At 4.8 Å the guest lies 0.9 Å off the site, beside or over the vacancy, rather than in it. The state at 4.8 Å isn't the lowest that was found. A structure with one of the film's atoms moved by over 1.5 Å lies 1.74 eV lower, in rev-vdW-DF2 on the structures' mesh, and such structures weren't sought for themselves.", "rev-vdW-DF2": -5.09, "RPBE": -4.8, "BEEF-vdW": -4.99, "r²SCAN+rVV10": -5.4}, {"member": "Nb at 0.0 and 4.6 Å in Nb(110)"}, {"member": "Nb at 0.7 and 4.1 Å in NbSi₂(10-12)", "r²SCAN+rVV10": -0.2}, {"member": "Ni at 0.0 and 4.4 Å in δ-Ni₂Si(100)", "note": "The clean slab may be a magnet, as its test with spin gave no usable energy.", "rev-vdW-DF2": 0.72, "RPBE": 0.72, "BEEF-vdW": 0.7}, {"member": "Ni at 0.1 and 5.0 Å in NiSi(010)"}, {"member": "Ni at 0.2 and 4.2 Å in NiAl(110)", "rev-vdW-DF2": 0.1, "RPBE": 0.08, "BEEF-vdW": 0.1, "r²SCAN+rVV10": 0.03}, {"member": "Ni at 0.3 and 4.0 Å in NiSi(111)", "note": "At 0.3 Å the guest lies 1.4 Å off the site, beside or over the vacancy, rather than in it.", "rev-vdW-DF2": -0.05, "RPBE": -0.12}, {"member": "Ni at 0.7 and 3.8 Å in NiSi₂(111)", "rev-vdW-DF2": -0.33, "RPBE": -0.3}, {"member": "Ni at 1.4 and 4.3 Å in NiAl(100)", "note": "The clean slab may be a magnet, as its test with spin gave no usable energy."}, {"member": "Pd at 0.0 and 3.9 Å in Pd(100)", "rev-vdW-DF2": 1.02, "BEEF-vdW": 1.0, "r²SCAN+rVV10": 1.03}, {"member": "Pd at 0.0 and 4.5 Å in Pd(111)"}, {"member": "Pt at 0.0 and 4.6 Å in Pt(111)", "rev-vdW-DF2": 1.0, "RPBE": 1.04, "BEEF-vdW": 1.02, "r²SCAN+rVV10": 1.05}, {"member": "Pt at 1.0 and 4.0 Å in PtSi(011)", "rev-vdW-DF2": 0.54, "r²SCAN+rVV10": 0.5}, {"member": "Rh at 0.0 and 3.7 Å in Rh(100)", "r²SCAN+rVV10": 0.54}, {"member": "Rh at 0.0 and 4.3 Å in Rh(111)", "RPBE": 0.44, "BEEF-vdW": 0.46}, {"member": "Rh at 0.0 and 4.5 Å in Rh(211)", "rev-vdW-DF2": 0.64, "RPBE": 0.72, "BEEF-vdW": 0.76}, {"member": "Rh at 0.0 and 5.2 Å in Rh(110)"}, {"member": "Rh at 0.2 and 4.3 Å in RhAl(110)", "RPBE": 0.17, "r²SCAN+rVV10": 0.06}, {"member": "Rh at 0.5 and 3.3 Å in MnP-type RhSi(011)"}, {"member": "Ru at 0.0 and 3.9 Å in Ru(10-15)", "rev-vdW-DF2": 0.12, "r²SCAN+rVV10": 0.1}, {"member": "Ru at 0.0 and 4.2 Å in Ru(0001)", "rev-vdW-DF2": -0.08, "RPBE": -0.04, "BEEF-vdW": -0.01}, {"member": "Ru at 0.0 and 4.2 Å in RuAl(110)", "rev-vdW-DF2": -0.46, "r²SCAN+rVV10": -0.43}, {"member": "Ru at 0.0 and 4.4 Å in Ru(10-11)", "rev-vdW-DF2": 0.1, "r²SCAN+rVV10": 0.09}, {"member": "Ru at 0.0 and 4.6 Å in Ru(10-10)", "rev-vdW-DF2": -0.07, "RPBE": -0.02, "BEEF-vdW": 0.02, "r²SCAN+rVV10": -0.12}, {"member": "Ru at 0.2 and 4.2 Å in CsCl-type RuSi(110)", "rev-vdW-DF2": -0.14, "BEEF-vdW": -0.09}, {"member": "Ru at 1.3 and 4.3 Å in RuAl(100)", "BEEF-vdW": 0.68, "r²SCAN+rVV10": 0.81}, {"member": "Sc at 0.0 and 4.8 Å in ScSi(010)", "note": "The state at 2.6 Å may be a magnet, as its test with spin gave no usable energy. The state at 4.8 Å may be a magnet, as its test with spin gave no usable energy.", "r²SCAN+rVV10": 0.3}, {"member": "Sc at 0.2 and 4.9 Å in Al₃Sc(111)", "note": "The state at 2.6 Å may be a magnet, as its test with spin gave no usable energy.", "rev-vdW-DF2": -0.76, "RPBE": -0.68, "BEEF-vdW": -0.72, "r²SCAN+rVV10": -0.81}, {"member": "Si at 0.0 and 3.2 Å in Mo₃Si(110)", "r²SCAN+rVV10": 0.6}, {"member": "Si at 0.0 and 3.8 Å in CoSi₂(110)", "note": "At 0.0 Å the guest lies 2.3 Å off the site, beside or over the vacancy, rather than in it.", "RPBE": 0.41, "BEEF-vdW": 0.33}, {"member": "Si at 0.0 and 4.1 Å in NbSi₂(10-12)", "note": "At 0.0 Å the guest lies 0.9 Å off the site, beside or over the vacancy, rather than in it.", "BEEF-vdW": 0.1}, {"member": "Si at 0.0 and 4.2 Å in CsCl-type RuSi(110)", "r²SCAN+rVV10": -0.33}, {"member": "Si at 0.0 and 4.2 Å in MnP-type RhSi(011)", "note": "The state at 0.0 Å is 0.07 eV lower with spin in rev-vdW-DF2, with a moment of 1.2 μB. Every method's energy includes that gain, and the structure wasn't relaxed with it. The state at 1.4 Å has a whole plane of the film shifted sideways by 0.3 Å, so its energy may depend on the slab's size. The state at 4.2 Å has a whole plane of the film shifted sideways by 0.4 Å, so its energy may depend on the slab's size.", "rev-vdW-DF2": -0.01, "RPBE": -0.02, "r²SCAN+rVV10": -0.05}, {"member": "Si at 0.0 and 4.2 Å in TaSi₂(10-12)", "note": "At 0.0 Å the guest lies 0.9 Å off the site, beside or over the vacancy, rather than in it."}, {"member": "Si at 0.0 and 4.4 Å in C54-TiSi₂(111)", "rev-vdW-DF2": 0.17, "BEEF-vdW": 0.09}, {"member": "Si at 0.0 and 4.4 Å in CoSi(100)", "note": "The clean slab may be a magnet, as its test with spin gave no usable energy.", "rev-vdW-DF2": -0.07, "BEEF-vdW": -0.14}, {"member": "Si at 0.0 and 4.4 Å in tetragonal MoSi₂(112)", "note": "The state at 0.5 Å isn't the lowest that was found. A structure with one of the film's atoms moved by over 1.5 Å lies 0.14 eV lower, in rev-vdW-DF2 on the structures' mesh, and such structures weren't sought for themselves."}, {"member": "Si at 0.0 and 4.4 Å in tetragonal WSi₂(112)"}, {"member": "Si at 0.0 and 4.5 Å in IrSi(011)", "note": "The state at 1.5 Å has a whole plane of the film shifted sideways by 0.3 Å, so its energy may depend on the slab's size. The state at 2.7 Å has a whole plane of the film shifted sideways by 0.3 Å, so its energy may depend on the slab's size. The state at 4.5 Å has a whole plane of the film shifted sideways by 0.4 Å, so its energy may depend on the slab's size.", "RPBE": 0.51, "BEEF-vdW": 0.33}, {"member": "Si at 0.0 and 4.5 Å in hexagonal MoSi₂(10-11)"}, {"member": "Si at 0.0 and 4.5 Å in tetragonal MoSi₂(110)", "rev-vdW-DF2": -2.35, "RPBE": -2.4, "BEEF-vdW": -2.46, "r²SCAN+rVV10": -2.56}, {"member": "Si at 0.0 and 4.6 Å in C54-TiSi₂(131)", "rev-vdW-DF2": 0.02, "RPBE": -0.02, "BEEF-vdW": -0.04, "r²SCAN+rVV10": 0.03}, {"member": "Si at 0.0 and 4.6 Å in NiSi₂(111)", "note": "At 0.0 Å the guest lies 2.2 Å off the site, beside or over the vacancy, rather than in it. At 4.6 Å the guest lies 2.4 Å off the site, beside or over the vacancy, rather than in it.", "rev-vdW-DF2": -0.3, "RPBE": -0.41}, {"member": "Si at 0.0 and 4.9 Å in NiSi(111)", "note": "The state at 0.0 Å may be a magnet, as its test with spin gave no usable energy. The state at 0.0 Å has a whole plane of the film shifted sideways by 0.3 Å, so its energy may depend on the slab's size. The state at 0.0 Å isn't the lowest that was found. A structure with one of the film's atoms moved by over 1.5 Å lies 0.03 eV lower, in rev-vdW-DF2 on the structures' mesh, and such structures weren't sought for themselves. The state at 2.5 Å has a whole plane of the film shifted sideways by 0.3 Å, so its energy may depend on the slab's size.", "RPBE": -0.46, "BEEF-vdW": -0.46}, {"member": "Si at 0.0 and 5.0 Å in NiSi(010)", "note": "The state at 1.6 Å has one of the film's atoms 1.5 Å off its site, so its energy includes that rearrangement. The state at 1.6 Å isn't the lowest that was found. A structure with one of the film's atoms moved by over 1.5 Å lies 0.07 eV lower, in rev-vdW-DF2 on the structures' mesh, and such structures weren't sought for themselves.", "rev-vdW-DF2": -0.54, "r²SCAN+rVV10": -0.68}, {"member": "Si at 0.0 and 5.0 Å in TiSi(210)", "rev-vdW-DF2": 0.0, "RPBE": 0.02, "BEEF-vdW": -0.09, "r²SCAN+rVV10": 0.08}, {"member": "Si at 0.0 and 5.1 Å in PtSi(011)", "note": "At 0.0 Å the guest lies 1.6 Å off the site, beside or over the vacancy, rather than in it. The state at 3.1 Å has one of the film's atoms 1.4 Å off its site, so its energy includes that rearrangement."}, {"member": "Si at 0.0 and 5.1 Å in Ti₅Si₃(0001)", "r²SCAN+rVV10": -0.43}, {"member": "Si at 0.0 and 5.4 Å in C49-TiSi₂(021)", "note": "The state at 0.0 Å isn't the lowest that was found. A structure with the guest over 2.4 Å from the site lies 0.47 eV lower, in rev-vdW-DF2 on the structures' mesh, and such structures weren't sought for themselves.", "rev-vdW-DF2": 0.5, "RPBE": 0.44}, {"member": "Si at 0.0 and 5.6 Å in ZrSi₂(021)", "note": "At 5.6 Å the guest lies 0.8 Å off the site, beside or over the vacancy, rather than in it. The state at 0.4 Å has one of the film's atoms 1.4 Å off its site, so its energy includes that rearrangement.", "RPBE": 0.64}, {"member": "Si at 0.0 and 6.1 Å in CoSi₂(111)", "note": "At 0.0 Å the guest lies 2.1 Å off the site, beside or over the vacancy, rather than in it.", "rev-vdW-DF2": 0.5, "BEEF-vdW": 0.12}, {"member": "Si at 0.4 and 5.4 Å in ScSi(010)", "note": "The state at 0.4 Å may be a magnet, as its test with spin gave no usable energy. The state at 2.1 Å has one of the film's atoms 1.3 Å off its site, so its energy includes that rearrangement."}, {"member": "Si at 0.6 and 3.5 Å in δ-Ni₂Si(100)", "note": "The clean slab may be a magnet, as its test with spin gave no usable energy. The state at 3.5 Å isn't the lowest that was found. A structure with one of the film's atoms moved by over 1.5 Å lies 0.25 eV lower, in rev-vdW-DF2 on the structures' mesh, and such structures weren't sought for themselves."}, {"member": "Ta at 0.0 and 4.6 Å in Ta(110)", "RPBE": 0.17}, {"member": "Ta at 0.6 and 3.7 Å in ε-TaN(10-11)", "BEEF-vdW": -1.0}, {"member": "Ta at 0.8 and 4.2 Å in TaSi₂(10-12)"}, {"member": "Ta at 1.3 and 4.0 Å in Al₃Ta(110)", "rev-vdW-DF2": 0.14, "r²SCAN+rVV10": 0.17}, {"member": "Ti at 0.0 and 4.5 Å in Ti(0001)", "note": "The clean slab is 0.02 eV lower with spin in rev-vdW-DF2, with a moment of 5.1 μB. Every method's energy includes that gain, and the structure wasn't relaxed with it.", "rev-vdW-DF2": -0.14}, {"member": "Ti at 0.0 and 4.6 Å in C54-TiSi₂(131)", "rev-vdW-DF2": 0.44, "RPBE": 0.41, "r²SCAN+rVV10": 0.51}, {"member": "Ti at 0.2 and 4.2 Å in TiN(100)", "note": "The state at 0.2 Å may be a magnet, as its test with spin gave no usable energy."}, {"member": "Ti at 0.2 and 5.1 Å in Ti₅Si₃(0001)", "rev-vdW-DF2": -0.14, "BEEF-vdW": -0.12, "r²SCAN+rVV10": -0.17}, {"member": "Ti at 0.4 and 5.1 Å in TiSi(210)", "rev-vdW-DF2": -0.2, "BEEF-vdW": -0.17}, {"member": "Ti at 1.0 and 4.5 Å in C49-TiSi₂(021)", "rev-vdW-DF2": -0.33}, {"member": "Ti at 1.0 and 4.7 Å in C54-TiSi₂(111)", "rev-vdW-DF2": -0.02, "RPBE": -0.03, "BEEF-vdW": 0.0, "r²SCAN+rVV10": -0.02}, {"member": "Ti at 1.3 and 4.0 Å in Al₃Ti(110)", "rev-vdW-DF2": -0.04, "RPBE": -0.06, "BEEF-vdW": -0.04, "r²SCAN+rVV10": -0.05}, {"member": "Ti at 1.3 and 4.2 Å in γ-TiAl(110)", "rev-vdW-DF2": 0.05, "RPBE": 0.02, "BEEF-vdW": 0.03, "r²SCAN+rVV10": 0.06}, {"member": "W at 0.0 and 4.4 Å in W(110)"}, {"member": "W at 0.0 and 4.6 Å in W(100)"}, {"member": "W at 1.2 and 5.1 Å in tetragonal WSi₂(112)", "rev-vdW-DF2": -0.02, "RPBE": -0.02, "BEEF-vdW": -0.03, "r²SCAN+rVV10": -0.01}, {"member": "Zr at 1.1 and 4.6 Å in ZrSi₂(021)"}]}]}